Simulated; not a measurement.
{"formula": "LaY3Se6", "space_group": "P2_1/m", "property": "phonon spectrum", "method": {"name": "harmonic phonons by finite displacements in r²SCAN+rVV10", "program": "The DFT code for the forces and phonopy 4.13 for the interpolation, with our own scripts for the force constants and sums", "known_error": "In our tests of r²SCAN on insulators without moments, the highest optical frequency at Γ, without any longitudinal shift, was typically 1.3% from the measured one (91 crystals) and the entropy at 298 K 1.2% (62), with nine in ten within about 6 and 4%, but one soft polar mode was 30% too low."}, "notes": ["The force constants are from frozen waves at 8 distinct wavevectors, on a superlattice that is at least 8 Å across.", "The LO–TO splitting is from Born charges and ε∞ found by perturbation theory with r²SCAN.", "The optical frequencies at Γ are without the shift of the longitudinal modes.", "On a superlattice under 10 Å across the displacements may be off by 5% or more, since it has few of the long waves on which they rest.", "The sums over the modes are given whether or not the crystal survives to each temperature, and leave out anharmonicity and thermal expansion.", "An instability between the calculated wavevectors could be missed, as could a weak one to a uniform strain.", "The Debye temperature is that of a Debye spectrum with the same mean frequency, and can lie far from the usual one, which rests on the sound waves.", "The dispersion's lines are in the reciprocal axes of the conventional cell, and run from Γ up to the wave that doubles the primitive cell. A point with * is interpolated, which is least sure for the lowest branches, and can make a real mode imaginary. At ζ = 0 the longitudinal modes have their shift for that direction. On a superlattice under 10 Å across, a low mode with * can be off by half or more, as one was in our test of HfVGe.", "Wavevectors q are in the reciprocal axes of the conventional cell."], "caution": "The crystal's structure or ground state is in some doubt; see the notes after the results.", "structure": {"cell": {"a": 11.585, "b": 4.147, "c": 11.878, "beta": 109.15}, "sites": [["La", "2e", 0.0496, 0.25, 0.196], ["Y", "2e", 0.1597, 0.25, 0.5868], ["Y", "2e", 0.4422, 0.25, 0.3339], ["Y", "2e", 0.6799, 0.25, 1], ["Se", "2e", 0.1195, 0.25, 0.9646], ["Se", "2e", 0.3917, 0.25, 0.5567], ["Se", "2e", 0.4813, 0.25, 0.1141], ["Se", "2e", 0.7342, 0.25, 0.7712], ["Se", "2e", 0.8024, 0.25, 0.2501], ["Se", "2e", 0.9163, 0.25, 0.5931]], "relaxed_in": "r²SCAN+rVV10", "starting_structure": "a calculated one from the Alexandria database"}, "values": {"has_imaginary_modes": false, "highest_frequency_cm-1": 255, "optical_frequencies_at_gamma_cm-1": [42, 59, 60, 60, 62, 68, 70, 70, 72, 77, 78, 81, 89, 91, 108, 108, 113, 117, 119, 121, 123, 125, 128, 130, 132, 134, 136, 138, 138, 139, 140, 140, 143, 150, 152, 156, 157, 157, 160, 162, 165, 167, 171, 172, 174, 175, 178, 180, 188, 199, 203, 206, 213, 217, 224, 225, 234], "highest_longitudinal_frequency_at_gamma_cm-1": 255, "frequencies_at_zone_boundary_cm-1": {"q = (1/2, 0, 0)": [25, 30, 35, 38, 52, 57, 57, 58, 67, 69, 71, 76, 76, 79, 80, 82, 95, 96, 101, 109, 118, 119, 123, 126, 129, 132, 132, 135, 135, 136, 137, 138, 140, 140, 142, 145, 150, 154, 156, 156, 157, 162, 166, 167, 171, 171, 174, 177, 177, 183, 187, 188, 194, 200, 211, 217, 220, 228, 235, 243], "q = (0, 0, 1/2)": [31, 33, 34, 38, 47, 55, 64, 66, 68, 69, 71, 72, 75, 80, 82, 82, 90, 91, 102, 109, 116, 117, 125, 127, 128, 130, 132, 132, 133, 134, 138, 140, 141, 143, 147, 149, 153, 156, 156, 157, 161, 161, 162, 167, 167, 167, 171, 174, 177, 183, 186, 189, 199, 203, 212, 214, 220, 220, 243, 249], "q = (1/2, 0, 1/2)": [35, 37, 42, 44, 45, 55, 57, 62, 63, 68, 72, 73, 77, 78, 79, 83, 93, 98, 102, 104, 115, 116, 120, 128, 128, 130, 131, 132, 133, 134, 139, 140, 142, 142, 147, 148, 151, 152, 154, 156, 157, 162, 165, 167, 171, 173, 174, 180, 182, 185, 185, 188, 197, 201, 203, 206, 227, 228, 240, 245], "q = (1/2, 1/2, 1/2)": [66, 66, 73, 73, 78, 78, 80, 80, 82, 82, 89, 89, 93, 93, 100, 100, 106, 106, 113, 113, 124, 124, 126, 126, 128, 128, 134, 134, 137, 137, 141, 141, 146, 146, 155, 155, 157, 157, 160, 160, 163, 163, 166, 166, 167, 167, 175, 175, 184, 184, 189, 189, 194, 194, 200, 200, 207, 207, 215, 215], "q = (1/2, 1/2, 0)": [69, 69, 74, 74, 75, 75, 82, 82, 85, 85, 87, 87, 93, 93, 96, 96, 106, 106, 114, 114, 122, 122, 124, 124, 131, 131, 134, 134, 138, 138, 140, 140, 147, 147, 152, 152, 158, 158, 160, 160, 162, 162, 165, 165, 169, 169, 180, 180, 184, 184, 189, 189, 194, 194, 196, 196, 207, 207, 215, 215], "q = (0, 1/2, 1/2)": [70, 70, 71, 71, 76, 76, 81, 81, 82, 82, 88, 88, 92, 92, 101, 101, 106, 106, 116, 116, 121, 121, 126, 126, 131, 131, 134, 134, 136, 136, 139, 139, 147, 147, 151, 151, 156, 156, 161, 161, 164, 164, 166, 166, 172, 172, 179, 179, 182, 182, 188, 188, 194, 194, 198, 198, 207, 207, 215, 215], "q = (0, 1/2, 0)": [71, 71, 73, 73, 75, 75, 80, 80, 85, 85, 86, 86, 93, 93, 98, 98, 106, 106, 116, 116, 119, 119, 124, 124, 127, 127, 135, 135, 139, 139, 142, 142, 148, 148, 150, 150, 157, 157, 160, 160, 163, 163, 166, 166, 172, 172, 180, 180, 183, 183, 187, 187, 195, 195, 196, 196, 206, 206, 216, 216]}, "dispersion_cm-1": {"(ζ, 0, 0)": {"ζ = 0": [0, 0, 0, 42, 59, 60, 60, 62, 68, 70, 70, 72, 77, 78, 81, 89, 91, 108, 109, 113, 117, 119, 121, 125, 125, 127, 130, 133, 134, 136, 138, 139, 139, 140, 140, 143, 151, 156, 157, 157, 157, 162, 165, 165, 167, 171, 174, 175, 177, 178, 186, 199, 202, 203, 206, 214, 224, 225, 234, 243], "ζ = 1/4*": [15, 17, 33, 40, 50, 54, 57, 60, 70, 72, 72, 76, 78, 79, 80, 83, 93, 101, 106, 113, 115, 118, 123, 125, 128, 130, 130, 133, 134, 136, 138, 138, 139, 140, 142, 144, 151, 154, 156, 157, 157, 162, 166, 167, 171, 171, 174, 174, 177, 179, 184, 196, 200, 201, 208, 215, 220, 229, 233, 243], "ζ = 1/2": [25, 30, 35, 38, 52, 57, 57, 58, 67, 69, 71, 76, 76, 79, 80, 82, 95, 96, 101, 109, 118, 119, 123, 126, 129, 132, 132, 135, 135, 136, 137, 138, 140, 140, 142, 145, 150, 154, 156, 156, 157, 162, 166, 167, 171, 171, 174, 177, 177, 183, 187, 188, 194, 200, 211, 217, 220, 228, 235, 243]}, "(0, ζ, 0)": {"ζ = 0": [0, 0, 0, 42, 59, 60, 60, 62, 68, 69, 70, 72, 77, 78, 81, 89, 91, 108, 109, 113, 117, 119, 121, 123, 126, 127, 130, 132, 134, 136, 138, 139, 140, 140, 143, 143, 150, 151, 157, 157, 160, 161, 165, 166, 167, 172, 174, 175, 178, 180, 188, 199, 203, 206, 213, 217, 224, 225, 234, 237], "ζ = 1/4*": [44, 46, 64, 66, 70, 74, 76, 77, 83, 86, 89, 89, 92, 94, 97, 97, 103, 104, 106, 114, 114, 117, 118, 121, 126, 127, 132, 133, 135, 136, 136, 140, 142, 144, 149, 150, 154, 155, 157, 158, 161, 163, 165, 167, 173, 175, 178, 180, 182, 185, 187, 189, 189, 201, 203, 204, 210, 212, 217, 230], "ζ = 1/2": [71, 71, 73, 73, 75, 75, 80, 80, 85, 85, 86, 86, 93, 93, 98, 98, 106, 106, 116, 116, 119, 119, 124, 124, 127, 127, 135, 135, 139, 139, 142, 142, 148, 148, 150, 150, 157, 157, 160, 160, 163, 163, 166, 166, 172, 172, 180, 180, 183, 183, 187, 187, 195, 195, 196, 196, 206, 206, 216, 216]}, "(0, 0, ζ)": {"ζ = 0": [0, 0, 0, 42, 59, 60, 60, 62, 68, 70, 70, 72, 77, 78, 81, 89, 91, 108, 109, 113, 119, 119, 121, 123, 125, 128, 130, 132, 134, 136, 138, 139, 139, 140, 140, 147, 151, 152, 156, 157, 157, 162, 165, 167, 169, 171, 172, 174, 175, 180, 187, 199, 201, 203, 206, 215, 220, 224, 234, 255], "ζ = 1/4*": [17, 18, 34, 40, 50, 52, 57, 67, 68, 70, 72, 76, 76, 80, 82, 89, 91, 98, 105, 111, 113, 116, 123, 126, 126, 130, 133, 133, 135, 135, 138, 138, 141, 142, 144, 146, 151, 154, 156, 157, 158, 162, 164, 166, 167, 170, 171, 174, 176, 182, 185, 194, 200, 205, 208, 215, 218, 223, 238, 253], "ζ = 1/2": [31, 33, 34, 38, 47, 55, 64, 66, 68, 69, 71, 72, 75, 80, 82, 82, 90, 91, 102, 109, 116, 117, 125, 127, 128, 130, 132, 132, 133, 134, 138, 140, 141, 143, 147, 149, 153, 156, 156, 157, 161, 161, 162, 167, 167, 167, 171, 174, 177, 183, 186, 189, 199, 203, 212, 214, 220, 220, 243, 249]}}, "density_of_states": {"bin_width_cm-1": 20, "percent_of_modes": [0, 1, 4, 11, 11, 10, 15, 15, 13, 10, 7, 2, 0]}, "mean_frequency_cm-1": 136, "mean_frequency_by_element_cm-1": {"La": 106, "Y": 141, "Se": 138}, "debye_temperature_of_the_mean_frequency_K": 261, "widest_gap_cm-1": 0, "zero_point_energy_meV_per_atom": 25.3, "vibrational_free_energy_meV_per_atom": {"50 K": 25, "100 K": 20, "200 K": -3, "298 K": -37, "600 K": -185, "1000 K": -441}, "vibrational_entropy_J_per_K_mol_atoms": {"50 K": 4.4, "100 K": 14.0, "200 K": 28.4, "298 K": 37.8, "600 K": 54.9, "1000 K": 67.6}, "isochoric_heat_capacity_J_per_K_mol_atoms": {"50 K": 9.1, "100 K": 18.1, "200 K": 22.9, "298 K": 24.0, "600 K": 24.7, "1000 K": 24.9}, "isochoric_specific_heat_at_298_K_J_per_g_K": 0.273, "mean_on_site_force_constant_N_per_m": {"La": 103, "Y": 120, "Se": 98}, "rms_displacement_along_one_axis_at_298_K_Å": {"La": 0.087, "Y": 0.092, "Se": 0.091}, "rms_displacement_along_one_axis_at_0_K_Å": {"La": 0.036, "Y": 0.041, "Se": 0.042}, "rms_displacement_by_axis_at_298_K_Å": {"La": {"a": 0.089, "b": 0.08, "c": 0.091}, "Y": {"a": 0.096, "b": 0.089, "c": 0.091}, "Se": {"a": 0.091, "b": 0.092, "c": 0.09}}}, "ground_state": {"method": "r²SCAN+rVV10", "program": "dft", "energy_above_hull_meV_per_atom": 0, "magnetic_order": "none"}, "notes_on_the_results": {"notes": ["The zone's boundary is listed only where a wave doubles the cell. The softest mode there has 52% of its kinetic energy on Se, 28% on Y and 20% on La, and moves the atoms mostly along b.", "The spectrum has no gap wider than 6 cm⁻¹.", "The remaining notes are on the crystal's structure and ground state.", "At its size, the gap in r²SCAN+rVV10 is typically 20 to 40% too narrow, by our tests, and can be under half the real one."]}, "run_times": {"this_property": ["r²SCAN+rVV10 single point, 161 runs: from 16 s (20 atoms, 64 k-points) to 2.6 min (40 atoms, 32 k-points) on 16 vCPUs, summing to 2.6 h.", "r²SCAN DFPT permittivity and Born charges with their ground state (20 atoms, 48 k-points, further k-points of its own for the field's response): 5.7 min on 16 vCPUs (Intel Xeon).", "phonopy, phonon spectrum and thermal properties from given force constants (20 atoms): 12 s on 4 vCPUs (Intel Xeon).", "phonopy, phonon density of states from given force constants (20 atoms): 3 s on 4 vCPUs (Intel Xeon).", "phonopy, phonon dispersion from given force constants (20 atoms): 2 s on 4 vCPUs (Intel Xeon).", "Together these used 44 vCPU-hours."]}}